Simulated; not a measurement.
{"formula": "V2MoIr", "space_group": "P4/mmm", "property": "relaxed structure and formation energy", "method": {"name": "r²SCAN", "program": "dft", "known_error": "On magnetic metals in our tests, it missed measured formation enthalpies by 0.08 eV per atom and volumes by 2% on average. Its competing phases and elements may have used any of our builds. Put on one zero, their energies agreed within 0.13 meV per atom in nine of ten, but about one magnetic run in fifty ended in another state."}, "notes": ["A learned potential took the relaxation's first steps, and DFT finished it. No distortion of lower symmetry was looked for, except any that an order of spins or orbitals brings, so the crystal may be unstable against one.", "The values with spin–orbit coupling rest on a further run, with no atom moved and the spins started along c. All the others leave it out.", "The hull is built from a list of measured and predicted phases of these elements, in the same method. Most of those were relaxed by a learned potential and then loosely by DFT, which in a few left the potential's cell as it was.", "In our tests the cohesive energies of 22 transition metals missed by 0.4 eV per atom on average, and a compound carries its elements' errors in proportion.", "The states at the Fermi level are averaged over about 0.1 eV.", "The formation energy is relative to bcc V, bcc Mo and fcc Ir."], "caution": "Some of these results are doubtful; see the notes after them.", "structure": {"cell": {"a": 4.297, "c": 3.029}, "sites": [["V", "2e", 0, 0.5, 0.5], ["Mo", "1a", 0, 0, 0], ["Ir", "1c", 0.5, 0.5, 0]], "relaxed_in": "r²SCAN", "before_relaxation": {"source": "a calculated one from the Alexandria database", "space_group": "P4/mmm", "cell": {"a": 4.277, "c": 3.109}, "sites": [["V", "2e", 0, 0.5, 0.5], ["Mo", "1a", 0, 0, 0], ["Ir", "1c", 0.5, 0.5, 0]]}}, "values": {"formation_energy_eV_per_atom": -0.374, "energy_above_hull_meV_per_atom": 59, "cohesive_energy_eV_per_atom": 5.9, "band_gap_eV": 0.0, "states_at_fermi_level_per_eV_per_atom": 0.99, "unenhanced_sommerfeld_coefficient_mJ_per_K2_per_mol_of_atoms": 2.33, "density_g_per_cm3": 11.58, "volume_Å3_per_atom": 13.98, "magnetic_order": "ferrimagnetic", "kind_of_order_is_decided_in_this_method": true, "net_moment_μB_per_formula_unit": 0.83, "formation_energy_with_spin_orbit_eV_per_atom": -0.377, "band_gap_with_spin_orbit_eV": 0.0, "states_at_fermi_level_with_spin_orbit_per_eV_per_atom": 1.01, "dimensions_of_bonding": 3, "is_polar": false, "nearest_neighbours_Å": {"V–Ir": 2.63, "V–Mo": 2.63}, "neighbours": {"V": "4 Mo at 2.63 Å, 4 Ir at 2.63 Å and 6 V (2 at 3.03 and 4 at 3.04 Å)", "Mo": "8 V at 2.63 Å, 2 Mo at 3.03 Å and 4 Ir at 3.04 Å", "Ir": "8 V at 2.63 Å, 2 Ir at 3.03 Å and 4 Mo at 3.04 Å"}, "lowest_mixture_of_other_formulas": [{"formula": "V3Ir", "space_group": "Pm-3n", "share_of_atoms": 0.5, "formation_energy_eV_per_atom": -0.563, "structure_is_from": "the Materials Project"}, {"formula": "VIr", "space_group": "Cmmm", "share_of_atoms": 0.25, "formation_energy_eV_per_atom": -0.605, "structure_is_from": "the Materials Project"}, {"formula": "Mo", "share_of_atoms": 0.25}], "energy_above_that_mixture_meV_per_atom": 59}, "notes_on_the_results": {"notes": ["Another structure of this formula, one built by analogy with a form of Ta₂MoIr, in space group Fm-3m, lies 29 meV per atom below the crystal. That structure has a formation energy of −0.402 eV per atom and 13.9 Å³ per atom, and is listed with 4 atoms in its primitive cell. On its own mesh of k-points, that structure's gap is zero in r²SCAN.", "DFT often gives a metal weak moments that the real one lacks, so this one's may not be real."]}, "run_times": {"relaxation_and_ground_state": ["The learned potential PET-OMat, first guess at the structure, which DFT may not use (4 atoms): 8 s on 4 vCPUs (Intel Xeon).", "r²SCAN single point, 6 runs (spin-polarised): from 10 s (4 atoms, 160 k-points) to 4.7 min (8 atoms, 448 k-points, light settings) on 4 vCPUs (Intel Xeon), summing to 18 min.", "r²SCAN single point (8 atoms, 8×8×8 k-mesh, spin-polarised, light settings): 22 s on 16 vCPUs (AMD EPYC).", "r²SCAN relaxation (4 atoms, 648 k-points, spin-polarised, 5 steps): 20 s on 4 vCPUs (Intel Xeon).", "r²SCAN relaxation (4 atoms, 3,630 k-points, spin-polarised, 5 steps): 11 s on 16 vCPUs (AMD EPYC).", "r²SCAN single point, 7 runs (4 atoms, light settings): from 5 s (784 k-points) to 14 s (784 k-points, spin-polarised) on 4 vCPUs (Intel Xeon), summing to 66 s.", "r²SCAN single point with band energies (4 atoms, 3,630 k-points, bands at 344 k-points, spin-polarised): 6 s on 16 vCPUs (AMD EPYC).", "r²SCAN single point with density of states (4 atoms, 2,662 k-points, spin-polarised): 32 s on 4 vCPUs (Intel Xeon).", "r²SCAN+SOC single point with density of states (4 atoms, 2,662 k-points): 62 s on 16 vCPUs (Intel Xeon).", "Together these used 1.8 vCPU-hours."]}}